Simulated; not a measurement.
{"formula": "Li2Sb4S7", "space_group": "P-1", "property": "electric field gradients and quadrupole couplings", "method": {"name": "r²SCAN+rVV10", "program": "dft", "known_error": "In our tests on 74 crystals, 83 quadrupole couplings of various elements lay typically 10% from the measured ones, and within 25% four times in five, though small ones can be far off."}, "notes": ["The gradients are for atoms at rest. Vzz is the tensor's principal value of largest size. A coupling is the size of eQVzz/h, for the isotope's tabulated quadrupole moment Q (Stone, IAEA, INDC(NDS)-0833, 2021). A site's number counts its element's sites in the structure's order.", "Spin–orbit coupling is left out, which can move the gradients at and beside Sb. In our tests it moved some heavy elements' by next to nothing, and Bi's in Bi₂Se₃ by over half.", "The remaining notes are on the crystal's structure and ground state.", "The gap in r²SCAN+rVV10 is typically 20 to 30% too narrow, by our tests."], "values": {"sites": {"Li1": {"Vzz_1e21_V_per_m2": 0.037, "asymmetry": 0.75, "isotope": "7Li", "quadrupole_coupling_size_MHz": 0.036, "highest_NQR_line_MHz": 0.02}, "Li2": {"Vzz_1e21_V_per_m2": 0.092, "asymmetry": 0.77, "isotope": "7Li", "quadrupole_coupling_size_MHz": 0.089, "highest_NQR_line_MHz": 0.048}, "Sb1": {"Vzz_1e21_V_per_m2": -20.3, "asymmetry": 0.2, "Vzz_axis": "at 51° to its shortest bond (to S)", "isotope": "121Sb", "quadrupole_coupling_size_MHz": 267, "highest_NQR_line_MHz": 79.4}, "Sb2": {"Vzz_1e21_V_per_m2": -25.8, "asymmetry": 0.24, "Vzz_axis": "at 21° to its shortest bond (to S)", "isotope": "121Sb", "quadrupole_coupling_size_MHz": 338, "highest_NQR_line_MHz": 100}, "Sb3": {"Vzz_1e21_V_per_m2": -14.3, "asymmetry": 0.12, "Vzz_axis": "at 46° to its shortest bond (to S)", "isotope": "121Sb", "quadrupole_coupling_size_MHz": 187, "highest_NQR_line_MHz": 56.0}, "Sb4": {"Vzz_1e21_V_per_m2": -19.8, "asymmetry": 0.5, "Vzz_axis": "at 42° to its shortest bond (to S)", "isotope": "121Sb", "quadrupole_coupling_size_MHz": 260, "highest_NQR_line_MHz": 74.7}, "S1": {"Vzz_1e21_V_per_m2": 12.4, "asymmetry": 0.23, "isotope": "33S", "quadrupole_coupling_size_MHz": 20.7, "highest_NQR_line_MHz": 10.5}, "S2": {"Vzz_1e21_V_per_m2": -13.5, "asymmetry": 0.34, "isotope": "33S", "quadrupole_coupling_size_MHz": 22.6, "highest_NQR_line_MHz": 11.5}, "S3": {"Vzz_1e21_V_per_m2": -10.9, "asymmetry": 0.77, "isotope": "33S", "quadrupole_coupling_size_MHz": 18.2, "highest_NQR_line_MHz": 9.98}, "S4": {"Vzz_1e21_V_per_m2": -12.8, "asymmetry": 0.51, "isotope": "33S", "quadrupole_coupling_size_MHz": 21.4, "highest_NQR_line_MHz": 11.2}, "S5": {"Vzz_1e21_V_per_m2": 6.19, "asymmetry": 0.64, "isotope": "33S", "quadrupole_coupling_size_MHz": 10.4, "highest_NQR_line_MHz": 5.54}, "S6": {"Vzz_1e21_V_per_m2": -12.5, "asymmetry": 0.4, "isotope": "33S", "quadrupole_coupling_size_MHz": 21.0, "highest_NQR_line_MHz": 10.8}, "S7": {"Vzz_1e21_V_per_m2": -11.1, "asymmetry": 0.37, "isotope": "33S", "quadrupole_coupling_size_MHz": 18.6, "highest_NQR_line_MHz": 9.51}}}, "structure": {"cell": {"a": 6.968, "b": 8.816, "c": 10.225, "alpha": 86.68, "beta": 86.1, "gamma": 79.65}, "sites": [["Li", "2i", 0.1459, 0.3207, 0.3835], ["Li", "2i", 0.1483, 0.8175, 0.8662], ["Sb", "2i", 0.0212, 0.7366, 0.2445], ["Sb", "2i", 0.2696, 0.8868, 0.5395], ["Sb", "2i", 0.39, 0.4764, 0.6953], ["Sb", "2i", 0.4631, 0.9282, 0.1666], ["S", "2i", 0.0369, 0.0746, 0.3286], ["S", "2i", 0.0487, 0.5265, 0.803], ["S", "2i", 0.1881, 0.6304, 0.4467], ["S", "2i", 0.2421, 0.0408, 0.9718], ["S", "2i", 0.295, 0.1912, 0.6249], ["S", "2i", 0.4545, 0.6572, 0.1064], ["S", "2i", 0.468, 0.7442, 0.7301]], "relaxed_in": "r²SCAN+rVV10", "starting_structure": "a guess, made by putting other elements into another crystal's structure, and relaxing or resizing it with learned potentials"}, "ground_state": {"method": "r²SCAN+rVV10", "program": "dft", "energy_above_hull_meV_per_atom": 37, "magnetic_order": "none"}, "notes_on_the_results": {"notes": ["By Löwdin's projections, Sb1's p orbital along the axis of Vzz holds 0.94 electrons, and the two across it 0.74 each on average; Sb2's p orbital along the axis of Vzz holds 0.92 electrons, and the two across it 0.75 each on average; Sb4's p orbital along the axis of Vzz holds 0.92 electrons, and the two across it 0.74 each on average. These counts move charge from anions to cations, so they compare only between sites with like neighbours, and to about 0.03 electron. In our tests such counts followed large changes of a gradient, but not always those of about 10%."]}, "run_times": {"this_property": ["r²SCAN+rVV10 single point with electric field gradients (26 atoms, 72 k-points): 32 s on 16 vCPUs (Intel Xeon).", "r²SCAN+rVV10 single point (26 atoms, 72 k-points): 68 s on 16 vCPUs (Intel Xeon).", "Together these used 27 vCPU-minutes."]}}